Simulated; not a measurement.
{"formula": "CrMn2Ir", "space_group": "P4/mmm", "property": "magnetic ground state among collinear orders", "method": {"name": "r²SCAN", "program": "dft", "known_error": "On metals of V to Ni other than oxides and halides in our tests, it told rightly whether a magnet has a net moment or is an antiferromagnet in 82 of 96, made strong magnets' net moments 14% too large on average, and gave moments to 13 of 22 that have no magnetic order. Its competing phases and elements may have used any of our builds. Put on one zero, their energies agreed within 0.13 meV per atom in nine of ten, but about one magnetic run in fifty ended in another state."}, "notes": ["The moments are spins alone, and a site's is that within a sphere whose radius is about 0.4 of its atom's shortest bond.", "The values with spin–orbit coupling rest on a further run, with no atom moved and the spins started along c. All the others leave it out.", "The polarisation is averaged over about 0.1 eV.", "Moments that are too large can reverse the polarisation's sign, as they do in iron.", "r²SCAN puts the magnetic metals Cr, Fe and Co too low in energy beside many of their compounds, so one that has been made can seem unstable, most of all where that element is among its competing phases.", "In our tests r²SCAN made most magnetic metals' net moments too large, a few by over half. A weak moment can be several times too large, and even a large one may not be real.", "r²SCAN's large moments on Mn made several metals' volumes over 5% too large in our tests."], "caution": "Some of these results are doubtful; see the notes after them.", "structure": {"cell": {"a": 4.133, "c": 3.282}, "sites": [["Cr", "1a", 0, 0, 0], ["Mn", "2e", 0, 0.5, 0.5], ["Ir", "1c", 0.5, 0.5, 0]], "relaxed_in": "r²SCAN", "starting_structure": "a calculated one from the Alexandria database"}, "values": {"magnetic_order": "ferrimagnetic", "kind_of_order_is_decided_in_this_method": true, "net_moment_μB_per_formula_unit": 4.55, "magnetisation_T": 0.95, "site_moments_μB": {"Cr": -3.15, "Mn": 3.69, "Ir": 0.49}, "spin_polarisation_at_fermi_level_percent": 38, "with_spin_orbit": {"sizes_of_spin_moments_μB": {"Cr": 3.15, "Mn": 3.68, "Ir": 0.48}, "net_spin_moment_μB_per_formula_unit": 4.53}, "without_it_on_the_same_k_points": {"sizes_of_spin_moments_μB": {"Cr": 3.16, "Mn": 3.69, "Ir": 0.49}, "net_spin_moment_μB_per_formula_unit": 4.55}, "list_of_orders": [{"order": "the ground state's order (spins opposed in all of the Cr–Mn pairs at 2.64 Å, none of the Mn–Mn pairs at 2.93 Å and none of the Cr–Cr pairs at 3.28 Å)", "energy_meV_per_magnetic_atom": 0}, {"order": "spins opposed in 3/4 of the Cr–Mn pairs at 2.64 Å, half of the Mn–Mn pairs at 2.93 Å and none of the Cr–Cr pairs at 3.28 Å", "energy_meV_per_magnetic_atom": 241}, {"order": "spins opposed in half of the Cr–Mn pairs at 2.64 Å, none of the Mn–Mn pairs at 2.93 Å and all of the Cr–Cr pairs at 3.28 Å", "energy_meV_per_magnetic_atom": 313}]}, "ground_state": {"method": "r²SCAN", "program": "dft", "energy_above_hull_meV_per_atom": 7}, "notes_on_the_results": {"notes": ["By their coarse meshes of k-points, the list's energies can be several meV off.", "The crystal's relaxation moved far from the starting structure.", "The crystal lies 7 meV per atom above another structure of this formula, one built by analogy with a form of CrMn₂Co, in space group Fm-3m.", "Spins are opposed in all of the Cr–Mn pairs at 2.64 Å and in none of the Mn–Mn pairs at 2.92 Å.", "This is the lowest state found from 14 collinear starts. The list's distances and energies, per Cr or Mn atom, are from rougher runs with fewer k-points, on the structure relaxed from parallel spins. Some spins of a parallel start turned over by themselves, so there is no relaxed parallel state to compare with. The list leaves out further states, from +318 up."]}}